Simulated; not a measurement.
{"formula": "Ca3Cu8Zn", "space_group": "R3m", "property": "relaxed structure and formation energy", "method": {"name": "r²SCAN", "program": "dft", "known_error": "On alloys and other crystals with few anions or none in our tests, it missed measured formation enthalpies by 0.05 eV per atom and volumes by 1.5% on average. Its competing phases and elements may have used any of our builds. Put on one zero, their energies agreed within 0.13 meV per atom in nine of ten, but about one magnetic run in fifty ended in another state."}, "notes": ["A learned potential took the relaxation's first steps, and DFT finished it. No distortion of lower symmetry was looked for, except any that an order of spins or orbitals brings, so the crystal may be unstable against one.", "The hull is built from a list of measured and predicted phases of these elements, in the same method. Most of those were relaxed by a learned potential and then loosely by DFT, which in a few left the potential's cell as it was.", "In our tests the cohesive energies of 22 transition metals missed by 0.4 eV per atom on average, and a compound carries its elements' errors in proportion.", "The states at the Fermi level are averaged over about 0.1 eV.", "A label such as Ca1 counts that element's sites, in the structure's order.", "The formation energy is relative to fcc Ca, fcc Cu and hcp Zn.", "Our list of phases has no other structure of this formula, so none was compared."], "values": {"formation_energy_eV_per_atom": -0.073, "energy_above_hull_meV_per_atom": 69, "cohesive_energy_eV_per_atom": 3.31, "band_gap_eV": 0.0, "states_at_fermi_level_per_eV_per_atom": 0.45, "unenhanced_sommerfeld_coefficient_mJ_per_K2_per_mol_of_atoms": 1.06, "density_g_per_cm3": 6.07, "volume_Å3_per_atom": 15.83, "magnetic_order": "none", "dimensions_of_bonding": 3, "is_polar": true, "nearest_neighbours_Å": {"Cu–Cu": 2.51, "Cu–Zn": 2.83, "Ca–Cu": 2.85}, "neighbours": {"Ca1": "12 Cu (3 at 2.85, 3 at 2.98 and 6 at 3.05 Å), 3 Zn at 3.04 Å and 1 Ca at 3.26 Å", "Ca2": "12 Cu (3 at 3.00, 6 at 3.01 and 3 at 3.08 Å) and 4 Ca (3 at 3.24 and 1 at 3.26 Å)", "Ca3": "12 Cu (6 at 2.90, 3 at 3.05 and 3 at 3.28 Å), 1 Zn at 3.06 Å and 3 Ca at 3.24 Å", "Cu1": "6 Cu (3 at 2.51 and 3 at 2.54 Å), 3 Zn at 2.97 Å and 3 Ca at 2.98 Å [icosahedron]", "Cu2": "6 Cu at 2.61 Å and 6 Ca (3 at 3.00 and 3 at 3.05 Å) [icosahedron]", "Cu3": "6 Cu at 2.53 to 2.61 Å, 1 Zn at 2.83 Å and 5 Ca (2 at 3.01, 2 at 3.05 and 1 at 3.28 Å) [icosahedron]", "Cu4": "6 Cu at 2.51 to 2.61 Å, 4 Ca (1 at 2.85, 2 at 2.90 and 1 at 3.08 Å) and 2 Zn at 3.06 Å [icosahedron]", "Zn": "12 Cu (3 at 2.83, 3 at 2.97 and 6 at 3.06 Å) and 4 Ca (3 at 3.04 and 1 at 3.06 Å)"}, "lowest_mixture_of_other_formulas": [{"formula": "CaCu5", "space_group": "P6/mmm", "share_of_atoms": 0.577, "formation_energy_eV_per_atom": -0.115, "structure_is_from": "the Materials Project"}, {"formula": "Ca3Cu4Zn2", "space_group": "C2/m", "share_of_atoms": 0.288, "formation_energy_eV_per_atom": -0.188, "structure_is_from": "OQMD"}, {"formula": "Ca3Cu3Zn", "space_group": "Cmcm", "share_of_atoms": 0.135, "formation_energy_eV_per_atom": -0.159, "structure_is_by_analogy": true}], "energy_above_that_mixture_meV_per_atom": 69}, "structure": {"cell": {"a": 5.109, "c": 25.209}, "sites": [["Ca", "3a", 0, 0, 0], ["Ca", "3a", 0, 0, 0.1292], ["Ca", "3a", 0, 0, 0.5154], ["Cu", "3a", 0, 0, 0.3178], ["Cu", "3a", 0, 0, 0.8186], ["Cu", "9b", 0.168, 0.832, 0.3995], ["Cu", "9b", 0.1688, 0.8312, 0.9036], ["Zn", "3a", 0, 0, 0.6369]], "relaxed_in": "r²SCAN", "before_relaxation": {"source": "a calculated one from the Alexandria database", "space_group": "R3m", "cell": {"a": 5.189, "c": 25.372}, "sites": [["Ca", "3a", 0, 0, 0], ["Ca", "3a", 0, 0, 0.1298], ["Ca", "3a", 0, 0, 0.5161], ["Cu", "3a", 0, 0, 0.3184], ["Cu", "3a", 0, 0, 0.8194], ["Cu", "9b", 0.1677, 0.8323, 0.4002], ["Cu", "9b", 0.1689, 0.8311, 0.9039], ["Zn", "3a", 0, 0, 0.6373]]}}, "notes_on_the_results": {"notes": ["No lower state came from starting with parallel spins."]}, "run_times": {"relaxation_and_ground_state": ["The learned potential PET-MAD, first guess at the structure, which DFT may not use (12 atoms): 12 s on 4 vCPUs (AMD EPYC).", "r²SCAN single point, 5 runs (12 atoms): from 29 s (196 k-points, light settings) to 48 s (500 k-points) on 4 vCPUs (Intel Xeon), summing to 2.9 min.", "r²SCAN relaxation (12 atoms, 242 k-points, 4 steps): 7 s on 16 vCPUs (AMD EPYC).", "r²SCAN single point with band energies (12 atoms, 256 k-points, bands at 150 k-points): 19 s on 16 vCPUs (Intel Xeon).", "Together these used 19 vCPU-minutes."]}}